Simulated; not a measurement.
{"formula": "Ba2LaBiO6", "space_group": "R-3", "property": "dielectric response", "method": {"name": "r²SCAN perturbation theory, at 0 K", "program": "dft", "known_error": "In our tests of r²SCAN on salts of Pb or Bi, without spin–orbit coupling, the static permittivity was typically 17% from the measured one and up to 68% (12 crystals), and no electronic permittivity under 10 was compared with a measurement."}, "notes": ["The indices and the reflectance, at normal incidence, hold well below the gap and above the vibrations, and the polarisability is by Clausius and Mossotti's relation. A single permittivity is a mean over directions, and the single index and the reflectance follow from the mean electronic permittivity. The principal indices are listed lowest first, and the birefringence is their spread.", "Tensors have x along a and y in the plane of a and b, and a Born tensor is that of the atom at its site's listed position, with a row for each direction of the field.", "The listed frequencies are harmonic, at Γ and transverse, with each degenerate set given once. Stability away from Γ wasn't calculated.", "The remaining notes are on the crystal's structure and ground state.", "The gap in r²SCAN is typically 20 to 30% too narrow, by our tests."], "structure": {"cell": {"a": 6.264, "c": 15.058}, "sites": [["Ba", "6c", 0, 0, 0.2532], ["La", "3a", 0, 0, 0], ["Bi", "3b", 0, 0, 0.5], ["O", "18f", 0.0236, 0.4466, 0.2471]], "relaxed_in": "r²SCAN", "starting_structure": "a guess, made by putting other elements into another crystal's structure, and relaxing or resizing it with learned potentials"}, "values": {"static_permittivity": 26.5, "electronic_permittivity": 4.45, "ionic_permittivity": 22.0, "refractive_index": 2.11, "principal_refractive_indices": [2.086, 2.12, 2.12], "birefringence": 0.034, "reflectance_below_the_gap": 0.127, "electronic_polarisability_Å3_per_formula_unit": 21.8, "static_permittivity_tensor": [[21.3, 0, 0], [0, 21.3, 0], [0, 0, 36.8]], "electronic_permittivity_tensor": [[4.49, 0, 0], [0, 4.49, 0], [0, 0, 4.35]], "born_charges_e": [{"site": "Ba", "mean": 2.67, "tensor": [[2.75, 0.05, 0], [-0.05, 2.75, 0], [0, 0, 2.5]]}, {"site": "La", "mean": 4.59, "tensor": [[4.72, -0.33, 0], [0.33, 4.72, 0], [0, 0, 4.33]]}, {"site": "Bi", "mean": 4.99, "tensor": [[4.94, 0.24, 0], [-0.24, 4.94, 0], [0, 0, 5.08]]}, {"site": "O", "mean": -2.48, "tensor": [[-2.69, -0.46, 0.65], [-0.46, -2.36, 0.45], [0.69, 0.43, -2.4]]}], "infrared_active_frequencies_cm-1": [72, 104, 161, 167, 186, 237, 264, 264, 501, 511], "permittivity_that_each_adds": [7.66, 4.0, 1.51, 2.87, 0.37, 1.12, 0.07, 3.12, 0.48, 0.85], "other_optical_frequencies_cm-1": [32, 75, 117, 200, 304, 329, 480, 648], "highest_polar_longitudinal_frequency_cm-1": 614}, "ground_state": {"method": "r²SCAN", "program": "dft", "energy_above_hull_meV_per_atom": 0, "magnetic_order": "none"}, "notes_on_the_results": {"notes": ["Of the 22.0 that the ions add to the mean permittivity, 7.66 comes from the vibration at 72 cm⁻¹ (kinetic energy 57% Ba, 24% O and 16% Bi), 4.00 from that at 104 cm⁻¹ (55% Ba, 20% Bi and 19% O) and 3.12 from that at 264 cm⁻¹ (68% O and 28% Bi). The polar vibrations' mean frequency, weighted by what each adds and taken over inverse squares, is 103 cm⁻¹.", "The lowest optical vibration's kinetic energy is 79% O and 21% Ba, and the highest one's 100% O.", "The structure's symmetry forbids piezoelectricity."]}, "run_times": {"this_property": ["r²SCAN DFPT Γ-point phonons, permittivity and Born charges with their ground state (10 atoms, 98 k-points, further k-points of its own for the field's response): 44 s on 16 vCPUs (Intel Xeon)."]}}